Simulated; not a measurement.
{"formula": "Zr6IrIn", "space_group": "R-3", "property": "Mössbauer parameters", "of": {"nucleus": "193Ir"}, "method": {"name": "r²SCAN", "program": "dft", "known_error": "These runs use's own PAW data, which differ from the ground state's."}, "notes": ["Spin–orbit coupling is left out, which can move the gradients at and beside Ir and In. In our tests it moved some heavy elements' by next to nothing, and Bi's in Bi₂Se₃ by over half."], "values": {"sites": {"Ir": {"isomer_shift_mm_per_s": 1.86, "quadrupole_splitting_mm_per_s": -0.81, "Vzz_1e21_V_per_m2": -5.27, "asymmetry": 0, "Vzz_axis": "along c"}}}, "structure": {"cell": {"a": 8.136, "c": 8.981}, "sites": [["Zr", "18f", 0.0125, 0.2427, 0.2235], ["Ir", "3a", 0, 0, 0], ["In", "3b", 0, 0, 0.5]], "relaxed_in": "r²SCAN", "starting_structure": "a calculated one from the Alexandria database"}, "ground_state": {"method": "r²SCAN", "program": "dft", "energy_above_hull_meV_per_atom": 66, "magnetic_order": "none"}, "notes_on_the_results": {"notes": ["The parameters are for atoms at rest. Velocities are for the γ ray of 73 keV. The splitting has the sign of eQVzz, for the ground level's tabulated quadrupole moment Q of +751 mb (Stone, IAEA, INDC(NDS)-0833, 2021).", "By Löwdin's projections in the DFT code, Ir's d orbitals hold 7.91 electrons, and dxy + dx²−y² − (dxz + dyz)/2 − dz² is +0.04, with z along the axis of Vzz. These counts move charge from anions to cations, so they compare only between sites with like neighbours, and to about 0.03 electron. A positive imbalance makes Vzz more positive, but uneven p orbitals, which aren't counted, often outweigh it.", "The isomer shift is against Ir metal, from the density at the nucleus by a straight line that is fitted to the measured shifts of 7 sites. So few sites make the known error itself unsure, and five of them are complex ions, which we calculated in salts of our own choice."]}, "run_times": {"this_property": ["r²SCAN single point with electric field gradients (8 atoms, 2,200 k-points): 2.5 min on 4 vCPUs (Intel Xeon).", "r²SCAN single point with electric field gradients on a coarser k-mesh as a check (8 atoms, 1,088 k-points): 92 s on 4 vCPUs (Intel Xeon).", "r²SCAN single point (8 atoms, 540 k-points): 30 s on 4 vCPUs (AMD EPYC).", "Together these used 18 vCPU-minutes."]}}